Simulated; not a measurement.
{"formula": "TiBr4", "space_group": "Pa-3", "property": "relaxed structure and ground state", "method": {"name": "RPBE", "program": "dft", "in_general": "The crystal is relaxed with density functional theory in a plane-wave PAW code, using RPBE, a GGA functional, with spin. DFT starts from a learned potential's guess (PET-MAD or PET-OMat) where that lies near the starting structure, and from the starting structure too where the guess goes far. A few collinear magnetic orders are tried wherever a moment survives, and the relaxation keeps the starting symmetry unless such an order lowers it. All this is at 0 K, for perfectly ordered crystals, without zero-point energy, spin–orbit coupling, a Hubbard U or long-range dispersion forces."}, "caution": "Some of these results are doubtful; see the notes after them.", "structure": {"cell": {"a": 13.503}, "sites": [["Ti", "8c", 0.1368, 0.1368, 0.1368], ["Br", "8c", 0.2373, 0.2373, 0.2373], ["Br", "24d", 0.0286, 0.2371, 0.0442]], "relaxed_in": "RPBE", "starting_structure": "a measured one from the Crystallography Open Database", "before_relaxation": {"space_group": "Pa-3", "cell": {"a": 11.258}, "sites": [["Ti", "8c", 0.1311, 0.1311, 0.1311], ["Br", "8c", 0.248, 0.248, 0.248], ["Br", "24d", 0.0094, 0.2482, 0.0165]]}}, "values": {"volume_Å3_per_atom": 61.55, "density_g_per_cm3": 1.98, "formation_energy_eV_per_atom": -1.31, "band_gap_eV": 2.88, "least_direct_gap_eV": 2.88, "magnetic_order": "none"}, "measured": ["Measured at an unlisted temperature: a = 11.258 Å (Zhurnal Neorganicheskoi Khimii 35, 882, 1990; COD 1535632). The relaxed volume is 72.5% larger. In the measured cell, the relaxed fractional coordinates put the farthest atom 0.40 Å from its measured place. One Ti atom's 4 nearest Br in the measured crystal lie at a mean of 2.29 Å, and in the relaxed one the same atoms lie at a mean of 2.35 Å. Either the calculation or the measurement may be at fault, since published coordinates are often much less sure than the cell."], "notes_on_the_results": {"notes": ["Relaxed TiBr₄: space group Pa-3, 40 atoms in the primitive cell, 61.55 Å³ per atom, 1.98 g/cm³", "Neighbours: Ti has 4 Br at 2.35 Å [TiBr₄ tetrahedron]. Br1 has 1 Ti at 2.35 Å. Br2 has 1 Ti at 2.35 Å.", "The strongest bonds, judged by their lengths, form separate TiBr₄ groups, and the shortest contact between those is Br–Br at 4.92 Å.", "DFT ends in this structure from a learned potential's guess, which lay near the starting structure.", "Formation energy: −1.310 eV per atom, from hcp Ti (space group P6_3/mmc) and solid Br₂ (space group Cmce).", "Magnetism: no moments survive from a start with parallel spins.", "Band gap (RPBE): 2.88 eV, direct, at Γ."], "on_the_method": {"caveats": ["Its layers, chains or molecules are all but unbound in this functional, so its volume probably depends on where the relaxation stopped."]}}, "run_times": {"this_calculation": ["The learned potential PET-MAD, first guess at the structure, which DFT may not use (40 atoms): 17 s on 4 vCPUs (AMD EPYC).", "RPBE single point (40 atoms, 2×2×2 k-mesh, spin-polarised): 24 s on 4 vCPUs (AMD EPYC).", "RPBE relaxation, 3 runs (40 atoms): from 5 s (4 k-points, 2 steps) to 25 s (2×2×2 k-mesh, 9 steps) on 16 vCPUs (AMD EPYC), summing to 39 s.", "RPBE single point with band energies (40 atoms, 4 k-points, bands at 24 k-points): 21 s on 16 vCPUs (AMD EPYC).", "RPBE single point with band energies (40 atoms, 4 k-points, bands at 3 k-points): 14 s on 4 vCPUs (AMD EPYC).", "Together these used 20 vCPU-minutes."]}}